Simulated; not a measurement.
{"formula": "Nb4V2Si5", "space_group": "Ibam", "property": "Bader charges", "method": {"name": "r²SCAN, with Bader's analysis of the density", "program": "our DFT code", "known_error": "In our tests on over 100 crystals, our DFT code's and VASP's mean charges of an element differed by 0.01 e in the median, and by about 0.3 e at most, in perchlorates, where our DFT code's match a calculation with all the electrons."}, "notes": ["Sites are numbered by element in the order of the structure's list, and are given only where an element's atoms differ by 0.05 e or more.", "A Bader charge is not an oxidation state: in a salt it's usually smaller, and in an alloy it also counts how the atoms share the space.", "Our own script averages the atoms' charges, and gives any maximum of the density on a bond between two like atoms of a non-metal or metalloid to those atoms.", "Electrons between the atoms, as in an electride, count as an atom's unless the density has a maximum there."], "values": {"mean_charges_e": {"Nb": 0.87, "V": 0.79, "Si": -1.01}, "charges_of_unlike_sites_e": {"Nb1": 0.94, "Nb2": 0.8, "Si1": -1.0, "Si2": -0.85, "Si3": -1.18}, "mean_basin_volumes_Å3": {"Nb": 14.3, "V": 10.4, "Si": 16.5}}, "structure": {"cell": {"a": 7.859, "b": 16.395, "c": 4.986}, "sites": [["Nb", "8j", 0.1143, 0.1436, 0], ["Nb", "8j", 0.2453, 0.4359, 0], ["V", "8g", 0, 0.3088, 0.25], ["Si", "4a", 0, 0, 0.25], ["Si", "8j", 0.0831, 0.5671, 0], ["Si", "8j", 0.2055, 0.7826, 0]], "relaxed_in": "r²SCAN", "starting_structure": "a calculated one from the Materials Project"}, "ground_state": {"method": "r²SCAN", "program": "our DFT code", "energy_above_hull_meV_per_atom": 0, "magnetic_order": "none"}, "run_times": {"this_property": ["Our DFT code, r²SCAN single point with Bader charges (22 atoms, 320 k-points): 19 s on 16 vCPUs (AMD EPYC)."]}}